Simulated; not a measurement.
{"formula": "LiNd5S8", "space_group": "I-4", "property": "effective masses", "method": {"name": "r²SCAN without spin–orbit coupling or phonons, as the bare bands' conductivity masses, averaged over each edge's carriers at 300 K", "program": "Our DFT code and BoltzTraP2 26.3.1", "known_error": "We have no test with 4f electrons in the core, and in our tests against HSE06 with spin–orbit coupling, r²SCAN's mean masses were 8% off for the electrons of 12 semiconductors and 13% off for the holes of nine, which were mostly too light."}, "notes": ["A carrier's mass is the harmonic mean over directions.", "The distance to the next band is the least at one k-point, among the states within 0.1 eV of the edge.", "Real 4f levels, which are left out, can lie within the gap, and then take the place of a band edge.", "Spin–orbit coupling splits a degenerate valence top, and can make the holes' density-of-states mass lighter.", "The remaining notes are on the crystal's structure and ground state.", "Nd is calculated as trivalent, with its 4f electrons held in the core, so their moment and levels are left out. Its PAW file is pslibrary's, regenerated with an added f projector that was set by agreement with VASP.", "The gap in r²SCAN is usually too narrow, but the 4f levels that are left out, above all Pr's and Tb's, can really lie inside a wide gap, and make the real one narrower still."], "structure": {"cell": {"a": 8.534, "c": 8.621}, "sites": [["Li", "2a", 0, 0, 0], ["Nd", "2c", 0, 0.5, 0.25], ["Nd", "8g", 0.1303, 0.2524, 0.6293], ["S", "8g", 0.0707, 0.3187, 0.9522], ["S", "8g", 0.0751, 0.1811, 0.3126]], "relaxed_in": "r²SCAN", "starting_structure": "a calculated one, made by putting other elements into a structure from the Materials Project or the Crystallography Open Database and relaxing it with the learned potential PET-OMat"}, "values": {"electron_mass_mₑ": 0.65, "electron_masses_by_direction_mₑ": {"in the ab plane": 0.59, "along c": 0.82}, "electron_density_of_states_mass_mₑ": 0.63, "effective_density_of_conduction_states_at_300_K_per_cm3": 1.2e+19, "conduction_bottom_at": "Γ", "distance_to_the_next_conduction_band_eV": 0.18, "hole_mass_mₑ": 1.1, "hole_masses_by_direction_mₑ": {"in the ab plane": 0.82, "along c": 3.6}, "hole_density_of_states_mass_mₑ": 3.7, "effective_density_of_valence_states_at_300_K_per_cm3": 1.8e+20, "valence_top_at": "Γ", "distance_to_the_next_valence_band_eV": 0.0}, "ground_state": {"method": "r²SCAN", "program": "our DFT code", "energy_above_hull_meV_per_atom": 13, "magnetic_order_without_4f_moments": "none"}, "notes_on_the_results": {"notes": ["Two bands meet at the valence top, to within 5 meV."]}, "run_times": {"this_property": ["Our DFT code, r²SCAN single point with band energies, 2 runs (14 atoms, 3×3×3 k-mesh): 15 s (bands at 1 k-point) and 25 s (bands at 32 k-points) on 4 vCPUs (Intel Xeon).", "Our DFT code, r²SCAN single point with band energies, 5 runs (14 atoms, 3×3×3 k-mesh): from 23 s (bands at 320 k-points) to 30 s (bands at 260 k-points) on 16 vCPUs, summing to 2.1 min.", "BoltzTraP2, band interpolation and Boltzmann transport (14 atoms, 6 bands, 724 irreducible k-points): 29 s on 4 vCPUs (Intel Xeon).", "Together these used 39 vCPU-minutes."]}}